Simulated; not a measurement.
{"formula": "ZnGeN2", "space_group": "Pna2_1", "property": "point defect", "of": {"defect": "Li on Zn's site"}, "method": {"name": "DD-RSH-CAM supercell at one k-point, with the atoms held where r²SCAN left them after a search in PBEsol, and corrected for its size", "program": "VASP 6.6.1, with our DFT code for the band gap and the permittivities, and pydefect 0.10.1 for the correction", "known_error": "Four deep acceptors' levels were 0.4 to 1.2 eV deeper than measured."}, "notes": ["Charges from +1 to −1 were calculated, in a supercell of 64 atoms whose images lie 9.9 Å apart. There, at one k-point, VASP relaxed eight defect structures with PBEsol, and then, with r²SCAN, the best at each charge that the defect held. A relaxation stops, often at its first step in the second functional, once it is predicted to gain under 4 meV more in the first or 8 meV in the second, and that gain is counted. One that runs out of steps may have up to 50 meV left. The size correction (after Kumagai and Oba) uses a static permittivity of 9.6 to 10.5 by axis.", "Only the nearest neighbours are listed, so longer bonds may be left out.", "The remaining notes are on the crystal's structure and ground state.", "The gap in r²SCAN is typically 20 to 30% too narrow, by our tests."], "values": {"host_band_gap_eV": 3.76, "stable_charges": [0, -1], "further_charges_may_be_stable": true, "transition_levels": [{"charges": "0/-1", "above_valence_band_eV": 0.88, "below_conduction_band_eV": 2.88}]}, "structure": {"cell": {"a": 5.447, "b": 6.425, "c": 5.187}, "sites": [["Zn", "4a", 0.0837, 0.1245, 0], ["Ge", "4a", 0.0766, 0.6254, 0.0009], ["N", "4a", 0.0661, 0.61, 0.3596], ["N", "4a", 0.0979, 0.1403, 0.393]], "relaxed_in": "r²SCAN", "starting_structure": "a measured one from the Crystallography Open Database"}, "ground_state": {"method": "r²SCAN", "program": "our DFT code", "energy_above_hull_meV_per_atom": 0, "magnetic_order": "none"}, "notes_on_the_results": {"notes": ["VASP then ran DD-RSH-CAM on two of the defect's structures and on the perfect cell, with the atoms held. Those are the states that were stable in r²SCAN or might become so, and the hybrid hasn't tested any other charge. The valence-band top is the perfect cell's highest level, moved by r²SCAN's step from its k-point to the true top, and the gap of 3.8 eV is DD-RSH-CAM's by our DFT code. DD-RSH-CAM's share of exact exchange falls from 100% at short range to 18% at long range, which is the inverse of the crystal's electronic permittivity, and is half way between at 0.3 Å.", "As the Fermi level rises through the gap, the defect's charge goes from 0 to −1. (0/−1) lies 0.88 eV above the valence-band top and 2.88 eV below the conduction-band bottom. No positive state was found to be stable in the gap (but no starting structure put a second hole into the first one's distortion).", "Counting from the valence-band top, the study from r²SCAN's energies, in HSE06's gap of 3.3 eV, has (0/−1) at 0.43 eV. That puts (0/−1) 2.82 eV below HSE06's conduction-band bottom.", "At a charge of −1, it has 4 N at 2.02 to 2.06 Å, where Zn had 4 N at 2.04 Å. At a charge of 0, with one unpaired electron and 71% of the atoms' spin on one N, it has 4 N at 1.96 to 2.38 Å, where Zn had 4 N at 2.04 Å.", "The study in r²SCAN traps a hole 0.43 eV from the valence-band top, at a charge of 0. Methods can differ by half an eV or more on such a carrier, even on one structure."]}, "run_times": {"this_property": ["Our DFT code, r²SCAN DFPT permittivity and Born charges with their ground state (16 atoms, 96 k-points, 800-point k-mesh for the field's response in a reduced basis): 3.5 min on 16 vCPUs (Intel Xeon).", "Our DFT code, RPA@r²SCAN dielectric matrix at one q-point with its ground state (16 atoms, 2 k-points, 757 empty bands, 150 eV screening cutoff): 14 s on 16 vCPUs (AMD EPYC).", "Our DFT code, DD-RSH-CAM single point (16 atoms, 54 k-points): 27 s on 16 vCPUs (AMD EPYC).", "Our DFT code, r²SCAN single point (16 atoms, 54 k-points): 8 s on 4 vCPUs (AMD EPYC).", "Our DFT code, HSE06 single point (16 atoms, 54 k-points): 57 s on 16 vCPUs (Intel Xeon).", "Our DFT code, r²SCAN single point with band energies (16 atoms, 108 k-points, bands at 4 k-points): 30 s on 4 vCPUs (Intel Xeon).", "Our DFT code, r²SCAN DFPT Γ-point phonons, permittivity and Born charges with their ground state (16 atoms, 96 k-points, 800-point k-mesh for the field's response in a reduced basis): 14 min on 16 vCPUs (AMD EPYC).", "pydefect, finite-size charge corrections, 12 runs: 2 to 3 s each on 4 vCPUs (AMD EPYC), summing to 27 s.", "Its runs, timed or not, include those on the perfect crystal, and the semilocal search for the defect's structures."]}}